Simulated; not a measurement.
{"formula": "C10H16Cu2I2NP", "space_group": "P-1", "property": "orbital make-up of the electronic states", "method": {"name": "r²SCAN+rVV10, with Löwdin's projections of the states", "program": "our DFT code", "known_error": "In our tests on 61 crystals, our DFT code and VASP agreed within 0.05 eV on a centre and 1 point on a share nine times in ten, but another choice of orbitals often changes a share by 10 to 60% of itself, and typically moves a centre by 0.1 eV, or by 0.3 for an early metal's d and 0.7 for a metal's p."}, "notes": ["Our DFT code projects the states on free atoms' orbitals, made orthogonal by Löwdin's method, and our own script averages over energy, so counts and shares are approximate.", "A shell's centre is the mean energy of the middle 80% of its filled states, over all its element's atoms, and its marks are the means around their 10% and 90% points. Its count includes its share of the bonds, so a formally empty shell has one too.", "Energies are from the valence-band top, and states are counted down to −12 eV. A shell may have gaps between its marks, so its centre is a mean and needn't be a level. Weight in a distant band can pull a mark far out, and the centre too.", "The shares of the highest filled and the lowest empty state are means over any states that are degenerate with them. Those within 0.3 eV can differ, since a flatter band nearby can outweigh that state.", "The rest of the states lies in shells that aren't named, such as most elements' outer s, or in no orbital, as between the atoms. Most metals' empty p shells aren't projected on, so their neighbours' counts and shares take in part of that weight.", "These states are calculated without spin–orbit coupling, which would split I 5p.", "The remaining notes are on the crystal's structure and ground state.", "r²SCAN binds monovalent Cu in halides too weakly against divalent Cu and the metal, by 0.3 to 0.5 eV for each Cu atom in our tests against measurement. So it makes the real CuCl, CuBr and CuI unstable, and halides with less Cu too stable.", "r²SCAN+rVV10 puts Cu's and Ag's filled d levels too high, so such a compound's gap is typically 0.6 to 1.1 eV too narrow, and can close."], "caution": "Some of these results are doubtful; see the notes after them.", "structure": {"cell": {"a": 9.228, "b": 9.939, "c": 9.971, "alpha": 70.08, "beta": 67.35, "gamma": 62.31}, "sites": [["N", "2i", 0.2357, 0.1523, 0.0624], ["H", "2i", 0.023, 0.2248, 0.4308], ["H", "2i", 0.061, 0.7758, 0.7013], ["H", "2i", 0.1109, 0.3778, 0.9679], ["H", "2i", 0.1604, 0.6192, 0.6092], ["H", "2i", 0.1488, 0.9519, 0.478], ["H", "2i", 0.1737, 0.4957, 0.112], ["H", "2i", 0.244, 0.5548, 0.3802], ["H", "2i", 0.3317, 0.7824, 0.4887], ["H", "2i", 0.3237, 0.5936, 0.1869], ["H", "2i", 0.3496, 0.3174, 0.2904], ["H", "2i", 0.424, 0.8597, 0.061], ["H", "2i", 0.402, 0.4399, 0.8008], ["H", "2i", 0.4547, 0.0326, 0.3118], ["H", "2i", 0.4493, 0.5952, 0.6706], ["H", "2i", 0.5223, 0.5656, 0.3891], ["H", "2i", 0.5015, 0.8244, 0.2134], ["Cu", "2i", 0.0042, 0.0872, 0.7881], ["Cu", "2i", 0.1417, 0.0876, 0.9585], ["C", "2i", 0.0944, 0.7449, 0.5953], ["C", "2i", 0.184, 0.3061, 0.0478], ["C", "2i", 0.2041, 0.8286, 0.4745], ["C", "2i", 0.2213, 0.3708, 0.1268], ["C", "2i", 0.3276, 0.6074, 0.2896], ["C", "2i", 0.3185, 0.2721, 0.2251], ["C", "2i", 0.3324, 0.0563, 0.1562], ["C", "2i", 0.3754, 0.1135, 0.2388], ["C", "2i", 0.3907, 0.8867, 0.1693], ["C", "2i", 0.5092, 0.5309, 0.303], ["P", "2i", 0.2211, 0.8158, 0.2897], ["I", "2i", 0.2037, 0.8154, 0.9057], ["I", "2i", 0.1855, 0.259, 0.6786]], "relaxed_in": "r²SCAN+rVV10", "starting_structure": "a measured one from the Crystallography Open Database"}, "values": {"filled_shells": {"N 2p": {"electrons_per_atom": 3.4, "centre_eV": -5.66, "lower_mark_eV": -9.7, "upper_mark_eV": -2.8}, "H 1s": {"electrons_per_atom": 0.7, "centre_eV": -6.2, "lower_mark_eV": -10.4, "upper_mark_eV": -3.8}, "Cu 3d": {"electrons_per_atom": 9.8, "centre_eV": -1.51, "lower_mark_eV": -3.2, "upper_mark_eV": -0.4}, "C 2p": {"electrons_per_atom": 2.9, "centre_eV": -5.86, "lower_mark_eV": -9.1, "upper_mark_eV": -3.1}, "P 3p": {"electrons_per_atom": 2.7, "centre_eV": -4.48, "lower_mark_eV": -8.6, "upper_mark_eV": -1.5}, "I 5p": {"electrons_per_atom": 5.5, "centre_eV": -2.41, "lower_mark_eV": -4.2, "upper_mark_eV": -0.5}}, "shares_within_0.3_eV_of_the_valence_band_top_percent": {"Cu 3d": 58, "I 5p": 28, "P 3p": 3, "N 2p": 3, "C 2p": 2, "H 1s": 1, "the rest": 5}, "shares_within_0.3_eV_of_the_conduction_band_bottom_percent": {"C 2p": 63, "N 2p": 23, "Cu 3d": 2, "P 3p": 2, "H 1s": 2, "I 5p": 1, "the rest": 7}, "shares_of_the_highest_filled_state_percent": {"Cu 3d": 59, "I 5p": 25, "P 3p": 5, "N 2p": 3, "C 2p": 2, "H 1s": 1, "the rest": 5}, "shares_of_the_lowest_empty_state_percent": {"C 2p": 62, "N 2p": 23, "P 3p": 3, "Cu 3d": 2, "H 1s": 2, "I 5p": 1, "the rest": 8}}, "ground_state": {"method": "r²SCAN+rVV10", "program": "our DFT code", "energy_above_hull_meV_per_atom": 106, "magnetic_order": "none"}, "notes_on_the_results": {"notes": ["What a shell has below the lowest energy that is counted, as in the 2s bands of N, O and F, is left out, so its count can be short. That limit may run through a band here, so the marks and centres of H 1s may depend on it."]}, "run_times": {"this_property": ["Our DFT code, r²SCAN+rVV10 single point with density of states (64 atoms, 36 k-points, 336-point k-mesh for the density of states): 4.2 min on 16 vCPUs (AMD EPYC)."]}}